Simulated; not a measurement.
{"formula": "NdMnPO", "space_group": "P4/nmm", "property": "band gap", "method": {"name": "HSE06, without phonons or spin–orbit coupling", "program": "our DFT code", "known_error": "In our tests on 44 magnetic insulators of 3d metals, HSE06 missed the measured gap, mostly an edge of absorption, by 0.7 eV on average, and was usually too wide."}, "notes": ["Real 4f levels can lie within the gap, and absorb light below it.", "The remaining notes are on the crystal's structure and ground state.", "Nd is calculated as trivalent, with its 4f electrons held in the core, so their moment and levels are left out. Its PAW file is pslibrary's, regenerated with an added f projector that was set by agreement with VASP.", "r²SCAN can choose the wrong magnetic order, or give one to a crystal that really has none."], "structure": {"origin_choice": 2, "cell": {"a": 4.005, "c": 8.728}, "sites": [["Nd", "2c", 0.25, 0.25, 0.3634], ["Mn", "2a", 0.75, 0.25, 0], ["P", "2c", 0.25, 0.25, 0.8416], ["O", "2b", 0.75, 0.25, 0.5]], "relaxed_in": "r²SCAN", "starting_structure": "a calculated one from the Materials Project"}, "values": {"band_gap_eV": 1.71, "gap_type": "indirect", "valence_top_at": "Γ", "conduction_bottom_at": "A", "least_direct_gap_eV": 1.86, "least_direct_gap_at": "Z"}, "ground_state": {"method": "r²SCAN", "program": "our DFT code", "energy_above_hull_meV_per_atom": 0, "band_gap_eV": 0.85, "magnetic_order_without_4f_moments": "antiferromagnetic"}, "run_times": {"this_property": ["Our DFT code, HSE06 single point with band energies (8 atoms, 75 k-points, bands at 5 k-points, spin-polarised): 2.2 min on 16 vCPUs (AMD EPYC)."]}}